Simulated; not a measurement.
{"formula": "La2Pt4In3Sn", "space_group": "P-4m2", "property": "Mössbauer parameters", "of": {"nucleus": "119Sn"}, "method": {"name": "r²SCAN", "program": "dft", "known_error": "In our tests its isomer shifts missed 27 measured ones by 0.12 mm/s on average, and its splittings were typically a quarter off, and too large for tin(II)."}, "notes": ["The parameters are for atoms at rest. Velocities are for the γ ray of 23.87 keV. The splitting has the sign of eQVzz, for the excited level's tabulated quadrupole moment Q of −132 mb (Stone, IAEA, INDC(NDS)-0833, 2021).", "The isomer shift is against CaSnO₃ or SnO₂, from the density at the nucleus by a straight line that is fitted to the measured shifts of 27 sites. How well it ranks similar crystals hasn't been tested.", "Spin–orbit coupling is left out, which can move the gradients at and beside Pt, In and Sn. In our tests it moved some heavy elements' by next to nothing, and Bi's in Bi₂Se₃ by over half."], "structure": {"cell": {"a": 4.702, "c": 10.372}, "sites": [["La", "2g", 0, 0.5, 0.2376], ["Pt", "1a", 0, 0, 0], ["Pt", "1b", 0.5, 0.5, 0], ["Pt", "2g", 0, 0.5, 0.6263], ["In", "1c", 0.5, 0.5, 0.5], ["In", "2g", 0, 0.5, 0.8774], ["Sn", "1d", 0, 0, 0.5]], "relaxed_in": "r²SCAN", "starting_structure": "a guess, made by putting other elements into a known structure and scaling its cell"}, "values": {"sites": {"Sn": {"isomer_shift_mm_per_s": 1.63, "quadrupole_splitting_mm_per_s": 0.34, "Vzz_1e21_V_per_m2": -4.07, "asymmetry": 0, "Vzz_axis": "along c"}}}, "ground_state": {"method": "r²SCAN", "program": "dft", "energy_above_hull_meV_per_atom": 51, "magnetic_order": "none"}, "notes_on_the_results": {"notes": ["By Löwdin's projections, Sn's valence shell holds 1.35 s and 2.77 p electrons, of which the p orbital along the axis of Vzz holds 0.98 electrons, and the two across it 0.90 each on average. These counts move charge from anions to cations, so they compare only between sites with like neighbours, and to about 0.03 electron. In our tests an imbalance of under 0.2 electron followed the gradient poorly. In a few test crystals an s electron was worth about +3.6 mm/s of shift, and a p electron −0.4."]}, "run_times": {"this_property": ["r²SCAN single point with electric field gradients (10 atoms, 1,690 k-points): 30 s on 16 vCPUs (AMD EPYC).", "r²SCAN single point with electric field gradients (10 atoms, 784 k-points): 49 s on 4 vCPUs (AMD EPYC).", "r²SCAN single point (10 atoms, 384 k-points): 44 s on 4 vCPUs (AMD EPYC).", "Together these used 14 vCPU-minutes."]}}